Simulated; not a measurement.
{"property": "migration barrier of a dopant or an impurity", "host": "SrTiO3", "host_structure": "tetragonal", "guest": "Be", "defect": "interstitial Be", "charge": 2, "unpaired_electrons": 0, "choice_of_charge": "Only this charge was tried. It needn't be the stable one at a given Fermi level.", "definition": "The highest point of the lowest path that was found on which the guest can travel without end in at least one direction, counted from the defect's lowest form (a form is a relaxed local minimum), at a fixed charge and spin. As for diffusion in equilibrium, the path needn't pass through that form, though a guest that starts there has to get out of it first. The guest may take a host atom's site while that atom stays beside it (within 3.3 Å for the lowest form, unless the path has a lower one, and about 4.7 Å on the way, or 0.3 Å more in the larger cell). It leaves out the energy to form the defect, and any trapping at others.", "method": "Plane-wave PAW DFT in our DFT code, on the host's r²SCAN lattice, with the supercell fixed and all atoms free. Forms were relaxed from many starts and joined by climbing-image elastic bands, in r²SCAN at 420 eV, in 80 sites with one mean-value k-point. The search then went on from its low forms and hops in 270 sites with one mean-value k-point. In all it took 101 relaxations and 74 bands in r²SCAN. r²SCAN's barrier is from single points on the deciding structures, at 520 eV with 2×2×2 k-points. HSE06's adds to each of those the change from r²SCAN to HSE06 in the 80-site cell, where both relaxed the forms and the bands. HSE06 had no search of its own. The barrier has no spin polarisation. Single points at 420 eV, with the searches' k-points, then tested the lowest form and the highest saddle against r²SCAN's triplet and, if that lay under 2.5 eV above, against a start with opposite spins. Warnings about magnetism can come from those. A charged cell has a uniform background, and no correction, which would nearly cancel in a barrier. There is no zero-point, thermal, spin–orbit or added dispersion term.", "known_errors": "Against measured barriers of interstitials, r²SCAN missed 13 in covalent semiconductors, mostly silicon, by 0.11 eV on average (at worst 0.75 too low); 5 of H, Li and He in TiO₂, SnO₂ and In₂O₃ by 0.42 eV on average (at worst 1.15 too low); and 10 loosely measured ones, most in nitrides, by 0.43 eV on average (at worst 1.15 too low). HSE06 did about as well. None was of a halogen or in HfO₂, ZrO₂ or Al₂O₃, and a measured barrier can include trapping or be along a harder direction. The search can miss a lower form or path. A second one, with other random starts and twice the effort, moved 3 of 97 barriers by over 0.1 eV. VASP, on the same structures, came within 0.02 eV of 18 r²SCAN barriers of closed-shell defects in hosts with a gap, on average, and 0.11 at worst.", "migration_barrier_eV": {"r2SCAN": 1.28, "HSE06": 1.3}, "r2SCAN_barrier_is_for_travel": "in all three dimensions, to within about 0.05 eV", "directions": {"about": "These are r²SCAN's as relaxed, and those by extent count from form A. Directions and planes are in the conventional cell, and stand for their equivalents, which together may span more dimensions than one path does. All but the lowest had a lighter search, and so are upper bounds.", "r2SCAN_barriers_by_extent_of_travel_eV": {"within the (1 1 0) plane": 1.26, "in all three dimensions": 1.28}}, "path": {"about": "Structures and energies here are r²SCAN's as relaxed, before the final single points, and energies count from form A. A letter stands for all of a form's copies by symmetry, and a hop may be taken either way. Up to five of the lowest forms are listed, with those on the path. Other atoms than those named may lie well off their sites.", "forms": {"A": {"r2SCAN_energy_eV": 0.0, "is": "Be between the sites. Nearest to the guest are 3 O at 1.51 to 1.52 Å."}, "B": {"r2SCAN_energy_eV": 0.03, "is": "Be between the sites. Nearest to the guest are 3 O at 1.50 to 1.52 Å."}, "C": {"r2SCAN_energy_eV": 0.03, "is": "Be between the sites. Nearest to the guest are 3 O at 1.51 to 1.52 Å."}, "D": {"r2SCAN_energy_eV": 0.03, "is": "Be between the sites. Nearest to the guest are 3 O at 1.51 to 1.52 Å."}, "E": {"r2SCAN_energy_eV": 0.08, "is": "Be between the sites. Nearest to the guest are 3 O at 1.51 to 1.52 Å."}}, "hops": [{"hop": 1, "between": ["D", "A"], "largest_moves": "Be by 1.8 Å", "r2SCAN_energies_along_it_eV": [0.06, 0.08, 0.38, 1.21, 1.25, 1.26, 0.7, -0.02, 0.0], "is_the_highest": true}, {"hop": 2, "between": ["E", "E"], "largest_moves": "Be by 1.4 Å", "r2SCAN_energies_along_it_eV": [0.09, 0.08, 1.11, 0.15, 0.09]}], "a_sequence_of_hops_that_repeats": [1, 2, 1], "at_the_highest_saddle": "Nearest to the guest are 3 O at 1.50 to 1.59 Å."}, "r2SCAN_as_relaxed_by_sites_in_the_supercell_eV": {"80": 1.34, "270": 1.26, "80, for the larger cell's form and saddle": 1.32}, "structures": {"about": "The cells are the host's r²SCAN ones. The atoms are those within 4.5 Å of the guest, in Å from it, as r²SCAN relaxed them. The saddle needn't lie beside the lowest form.", "space_group": "I4/mcm (140)", "conventional_cell_ang": [[5.518, 0.0, 0.0], [0.0, 5.518, 0.0], [0.0, 0.0, 7.827]], "supercell_ang": [[-16.554, 0.0, 0.0], [0.0, 16.554, 0.0], [8.277, -8.277, -11.741]], "lowest_form": ["Be 0.00 0.00 0.00", "O 1.06 -1.07 -0.02", "O -1.43 -0.51 0.00", "O 0.52 1.43 0.00", "Ti 2.42 0.51 -0.06", "Ti -0.53 -2.43 -0.06", "Sr -0.60 0.58 2.35", "Sr -0.59 0.56 -2.37", "O -2.12 2.12 0.01", "O 2.26 0.50 1.97", "O -0.51 -2.26 1.96", "O 2.28 0.52 -1.96", "O -0.53 -2.28 -1.96", "Ti -0.61 3.23 -0.04", "Ti -3.28 0.53 -0.05", "Sr 2.25 -2.28 1.95", "O -3.20 0.50 -1.96", "O -0.50 3.20 -1.95", "Sr 2.25 -2.28 -2.02", "O -0.49 3.21 1.97", "O -3.21 0.50 1.98", "O 0.71 -3.80 0.00", "O 3.80 -0.71 0.00", "O 3.43 2.06 0.01", "O -2.06 -3.44 0.01", "O 0.83 -0.83 -3.93", "O 0.82 -0.83 3.95", "Sr 2.25 3.25 1.99", "Sr 2.25 3.24 -2.05", "Sr -3.28 -2.28 1.98", "Sr -3.28 -2.28 -2.04", "O 0.93 1.93 3.95", "O 0.93 1.93 -3.96", "O -4.38 -1.03 0.00"], "highest_saddle": ["Be 0.00 0.00 0.00", "O 0.39 -1.16 -0.87", "O -0.07 1.40 -0.65", "O 1.06 0.17 1.18", "Ti 1.94 0.44 -0.79", "Sr -1.53 0.55 1.73", "O -2.29 -0.77 -0.45", "Ti -1.24 -2.39 -0.68", "O -1.04 -2.31 1.36", "Sr -1.22 0.39 -2.68", "Sr 1.58 -2.37 1.28", "O 1.85 0.50 -2.59", "O 3.18 -0.83 -0.51", "O -2.75 1.92 -0.54", "Ti -1.21 3.15 -0.64", "O 2.84 1.93 -0.39", "O -1.17 3.11 1.38", "O 0.10 -0.95 3.49", "Ti 1.53 0.41 3.29", "O -1.38 -2.42 -2.56", "Sr 1.52 3.18 1.37", "O 0.18 1.79 3.36", "O 0.07 -3.86 -0.66", "Sr 1.61 -2.40 -2.67", "Ti -3.93 0.45 -0.64", "Ti -1.19 -2.32 3.25", "O -1.26 3.11 -2.55", "O -4.04 0.42 1.41", "O -2.65 -1.04 3.30", "O 0.31 4.31 -0.63", "O 2.86 -1.05 3.14", "Sr 1.58 3.20 -2.64", "O 0.17 -0.96 -4.39"]}, "warnings_in_any_run_including_those_set_aside": {"cutoff_below_recommended": "The cutoff of 420 eV is below the recommended 500 eV.", "neb_end_point": "The last end point is at least 0.027 eV higher than another geometry on the same side of the energy maximum, so the barrier from this end point is underestimated.", "lost_moment": "An atom or the cell lost its initial magnetic moment."}, "run_times": ["a first look at one charge, with several r²SCAN relaxations side by side, in our DFT code (81 atoms): 154 s on 16 vCPUs (AMD EPYC).", "a stretch of the search, which is many r²SCAN relaxations and elastic bands, in our DFT code, 6 runs (81 to 271 atoms): 1,264 to 8,321 s each on 16 vCPUs (AMD EPYC).", "r²SCAN single point, in our DFT code, 2 runs (81 atoms): 23 to 25 s each on 16 vCPUs (AMD EPYC).", "r²SCAN single point, at the higher cutoff and on the finer mesh, in our DFT code, 7 runs (271 atoms): 355 to 490 s each on 16 vCPUs (AMD EPYC).", "relaxations in r²SCAN and then in HSE06, in our DFT code, 3 runs (81 atoms): 87 to 102 s each on 16 vCPUs (AMD EPYC).", "elastic bands in r²SCAN and then in HSE06, with their ends' relaxations, in our DFT code, 4 runs (81 atoms): 492 to 747 s each on 16 vCPUs (AMD EPYC).", "HSE06 single point, in our DFT code (81 atoms): 53 s on 16 vCPUs (AMD EPYC).", "r²SCAN single points that test a closed shell against spin-polarised states, in our DFT code, 3 runs (81 to 271 atoms): 52 to 523 s each on 16 vCPUs (AMD EPYC)."]}